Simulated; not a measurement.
{"formula": "Sr2RhO4", "space_group": "I4/mmm", "property": "dilute substitutional solute", "of": {"solute": "Pd"}, "method": {"name": "r²SCAN supercell, relaxed in a fixed cell and corrected for its strain", "program": "dft", "known_error": "In pure non-magnetic metals, plain r²SCAN missed 22 measured heats of solution by 0.13 eV on average and up to 0.5, 32 changes of volume by 0.6 Å³ and up to 3.8, with transition metals' the worst, and 18 bindings with a vacancy by 0.07 eV and up to 0.2, and all three heats at saturation were 0.3 to 0.7 eV too high; no compound was checked; no magnet was checked in this functional."}, "notes": ["One atom of Pd took the place of one of Rh or Sr or O in a ferromagnetic supercell of 63 atoms that repeats every 10.4 Å, and the atoms were relaxed in the fixed cell. Each of four unlike sites was calculated.", "An element's sites are numbered in the order in which the structure lists them.", "The remaining notes are on the crystal's structure and ground state.", "A real form can lie above another if it is made at high pressure or temperature. DFT can also misrank two forms, as r²SCAN puts rutile above anatase, and hcp Co above bcc.", "Without a U, r²SCAN can turn an insulating oxide or halide with moments into a metal.", "r²SCAN can give a metal moments that are too large, or that the real one lacks, and can choose the wrong order."], "caution": "The crystal's structure or ground state is in some doubt; see the notes after the results.", "values": {"replaces": "Rh", "heat_of_solution_from_its_element_eV": -0.02, "chemical_potential_of_the_replaced_atom_for_that_heat_from_its_element_eV": -1.28, "heat_of_solution_at_saturation_eV": 0.5, "change_of_volume_Å3_per_solute_atom": 2.1}, "structure": {"cell": {"a": 3.889, "c": 12.643}, "sites": [["Sr", "4e", 0, 0, 0.3545], ["Rh", "2a", 0, 0, 0], ["O", "4c", 0, 0.5, 0], ["O", "4e", 0, 0, 0.162]], "relaxed_in": "r²SCAN", "starting_structure": "a calculated one from the Materials Project"}, "ground_state": {"method": "r²SCAN", "program": "dft", "energy_above_hull_meV_per_atom": 12, "magnetic_order": "ferromagnetic", "kind_of_order_is_decided_in_this_method": false}, "notes_on_the_results": {"notes": ["Its heat of solution on Rh is −0.02 eV, counted from fcc Pd (space group Fm-3m, ferromagnetic in r²SCAN, unlike the real metal; the moments lower that metal by about 10 meV per Pd atom). By these energies the host can't form from its gas at 1000 K and 1 bar, so that is in the growth that needs the least of it, with a chemical potential, counted from the element at 0 K, of −1.28 eV for Rh, in equilibrium with solid Sr₄RhO₆ from the Materials Project and solid Sr₆Rh₅O₁₅ from the Materials Project. The heat would be 1.60 eV on Sr, 3.57 eV on O1 and 4.25 eV on O2. At saturation the heat on Rh is 0.50 eV, with chemical potentials, counted from the elements at 0 K, of −0.52 eV for Pd and −1.28 eV for Rh, in equilibrium with solid Sr₄RhO₆ from the Materials Project, solid Sr₂PdO₃ from the Materials Project and solid Sr₆Rh₅O₁₅ from the Materials Project. The higher the heat at saturation, the less dissolves.", "With the Pd on Rh, relaxing moves the nearest atoms: 6 O by 0.03 Å outwards on average. The Pd stays on the site, and as nearest neighbours has 6 O at 1.99 to 2.05 Å. By the cell's stress and the host's bulk modulus, each atom of Pd would swell the crystal by 2.1 Å³, or 16% of a mean atom's volume. The solute is set against the supercell relaxed without it, which lies 0.07 eV under the undistorted crystal. The Pd has next to no moment. It changes the crystal's net moment by −1.42 μB.", "On Sr the Pd would change the volume by −2.4 Å³, has a moment of 0.47 μB along the host's, and has 9 O at 2.13 to 3.22 Å. On O1 it would change the volume by +14.5 Å³, ends 1.70 Å off the site, has a moment of 0.16 μB along the host's, and has 2 O at 2.08 Å. On O2 it would change the volume by +12.0 Å³, has next to no moment, and has 1 Rh at 2.44 Å, 1 Sr at 2.58 Å and 4 O at 2.74 Å.", "No site between the atoms was calculated. Each cell was relaxed again after the Pd had been pushed 0.3 Å off its place, so that no symmetry could hold it. That lowered the cell's energy by 0.23 eV for the lone Pd on Rh and 3.19 eV for the lone Pd on O1, and the results above are for those forms. A lower form may still have been missed. Zero-point motion and the entropy of vibrations are left out.", "The remaining notes are on the crystal's structure and ground state.", "The crystal lies 12 meV per atom above another structure of this formula, one from the Materials Project in space group I4_1/acd.", "The magnetic order is undecided, since the lowest states are too close to rank with confidence.", "The ground state leaves out spin–orbit coupling, which is strong on Rh, and can change or remove the moments, and with them the order and any gap."]}, "run_times": {"this_property": ["Choice of a supercell: 2 s on 16 vCPUs (AMD EPYC).", "r²SCAN single point, 24 runs (spin-polarised): from 6 s (7 atoms, 1,728 k-points) to 20 min (63 atoms, 192 k-points) on 16 vCPUs, summing to 89 min.", "r²SCAN relaxation in a fixed cell, 14 runs (63 atoms, 3×3×3 k-mesh, spin-polarised): from 27 s (5 steps) to 9.3 min (16 steps) on 16 vCPUs, summing to 52 min.", "Together these used 37 vCPU-hours.", "Its runs, timed or not, include those on the perfect crystal, but not any shared ones behind its elements' energies and its competing phases."]}}